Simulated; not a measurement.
{"formula": "YbOsF6", "space_group": "Fm-3m", "property": "band gap", "method": {"name": "HSE06, without phonons or spin–orbit coupling", "program": "dft", "known_error": "In our one test on a magnet of a 4d or 5d metal HSE06's gap was about 2 eV wider than the measured one, and in 44 magnetic insulators of 3d metals it missed by 0.7 eV on average."}, "notes": ["Whether the gap is direct is judged in the zone of the magnetic cell, which is 4 times as large as the crystal's primitive cell and folds its bands.", "HSE06 with spin–orbit coupling isn't set up here for magnets.", "Spin–orbit coupling, which is left out, splits a partly filled f shell, and may change this gap markedly.", "An atomic sphere holds only a third to three quarters of a 4d or 5d ion's spin.", "The remaining notes are on the crystal's structure and ground state.", "r²SCAN binds trivalent Yb too weakly, by about 0.6 eV for each Yb atom beyond its usual error, and divalent YbCl₂ by 0.4, in our tests against measurement. It also puts Yb's filled 4f levels too high, which narrows the gap of a compound of divalent Yb or closes it.", "The magnetic orders were compared without spin–orbit coupling, which is strong on Os, and can change which is lowest.", "r²SCAN can give a metal moments that are too large, or that the real one lacks, and can choose the wrong order."], "caution": "The crystal's structure or ground state is in some doubt; see the notes after the results.", "values": {"band_gap_eV": 0.89, "gap_type": "direct", "least_direct_gap_eV": 0.89, "band_gap_with_spin_orbit_eV": null, "sizes_of_the_largest_moments_within_atomic_spheres_μB": {"Yb": 0.97, "Os": 0.55}}, "structure": {"cell": {"a": 8.346}, "sites": [["Yb", "4a", 0, 0, 0], ["Os", "4b", 0.5, 0.5, 0.5], ["F", "24e", 0.2621, 0, 0]], "relaxed_in": "r²SCAN", "starting_structure": "a calculated one from the Alexandria database"}, "ground_state": {"method": "r²SCAN", "program": "dft", "energy_above_hull_meV_per_atom": 155, "band_gap_eV": 0.0, "band_gap_with_spin_orbit_eV": 0.0, "magnetic_order": "antiferromagnetic"}, "notes_on_the_results": {"notes": ["The structure was relaxed as a metal's, since r²SCAN leaves it no gap.", "The remaining notes are on the crystal's structure and ground state.", "In its magnetic order, a distortion strains the crystal by up to 0.7% and shifts atoms by up to 0.02 Å, which is averaged out in the structure that is given.", "With an open 4f shell on Yb, the crystal may really have a gap: in our tests r²SCAN left none in NaYbS₂, to which HSE06 gave 2.2 eV.", "Spin–orbit coupling takes the ground state's density of states at the Fermi level from 0.76 to 1.30 per eV per atom. So large a change may come from a sharp peak, and is then unreliable."]}, "run_times": {"this_property": ["HSE06 single point with band energies, 3 runs (32 atoms, 32 k-points, bands at 4 k-points, spin-polarised): 42 to 65 min each on 32 vCPUs, summing to 2.7 h.", "PBEsol+U single point, 2 runs (32 atoms, 4 k-points, spin-polarised): 26 s to 5.3 min each on 4 vCPUs (AMD EPYC).", "PBEsol+U search for the lowest filling of the orbitals (32 atoms, 4 k-points, spin-polarised, light settings): 6.1 min on 4 vCPUs (AMD EPYC).", "Together these used 88 vCPU-hours."]}}